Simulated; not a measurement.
{"formula": "Y7NBr12", "space_group": "R-3", "property": "plasma frequency and Fermi velocity", "method": {"name": "r²SCAN+rVV10", "program": "The DFT code and BoltzTraP2 26.3.1", "known_error": "In our tests on 28 metals, its plasma frequencies missed the measured ones by 13% in the median and were mostly too high, most of all in the magnets Fe and FeSn, at 1.7 and 2.6 times the measured."}, "notes": ["BoltzTraP2 interpolated the bands from 1483 irreducible k-points. The sums over the Fermi surface are at 300 K, without spin–orbit coupling. The plasma frequency is Drude's, unscreened. All electrons are taken to have one mean free path λ, which isn't calculated. Correlations that make electrons heavier are left out."], "values": {"plasma_frequency_eV": 1.0, "rms_fermi_velocity_1e5_m_per_s": 1.8, "resistivity_times_mean_free_path_1e-16_ohm_m2": 102, "lowest_plasma_frequency_eV": 0.65, "highest_plasma_frequency_eV": 1.47, "resistivity_times_mean_free_path_along_best_axis_1e-16_ohm_m2": 55.9, "resistivity_times_mean_free_path_along_worst_axis_1e-16_ohm_m2": 174}, "structure": {"cell": {"a": 14.153, "c": 9.484}, "sites": [["Y", "3a", 0, 0, 0], ["Y", "18f", 0.0439, 0.1568, 0.3541], ["N", "3b", 0, 0, 0.5], ["Br", "18f", 0.0203, 0.5868, 0.1654], ["Br", "18f", 0.053, 0.1887, 0.8376]], "relaxed_in": "r²SCAN+rVV10", "starting_structure": "a calculated one from the Alexandria database"}, "ground_state": {"method": "r²SCAN+rVV10", "program": "dft", "energy_above_hull_meV_per_atom": 34, "magnetic_order": "none"}, "notes_on_the_results": {"notes": ["The plasma frequency is 0.65 eV in the ab plane and 1.47 along c, with a root mean square of 1.00. On their own k-mesh, these sums have 0.33 states per eV and atom at the Fermi level.", "The resistivity times λ is 174 × 10⁻¹⁶ Ω m² in the ab plane and 55.9 along c, with a harmonic mean of 102."]}, "run_times": {"this_property": ["r²SCAN+rVV10 single point with band energies, 9 runs (20 atoms, 5×5×5 k-mesh): from 17 s (bands at 30 k-points) to 6.9 min (bands at 1,483 k-points) on 16 vCPUs, summing to 14 min.", "BoltzTraP2, band interpolation and Boltzmann transport, 5 runs (20 atoms, 4 bands): from 2 s (30 irreducible k-points) to 8 s (1,483 irreducible k-points) on 4 vCPUs (AMD EPYC), summing to 18 s.", "Together these used 3.7 vCPU-hours."]}}